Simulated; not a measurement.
{"formula": "NiTiO3", "space_group": "P1", "property": "electric field gradients and quadrupole couplings", "method": {"name": "r²SCAN+U (U = 2.4 eV on Ni and 1.4 eV on Ti)", "program": "our DFT code", "known_error": "In our tests on 74 crystals, none a known magnet or with a U, 83 quadrupole couplings lay typically 10% from the measured ones, but small ones can be far off, and in four salts with nearly degenerate d orbitals Fe's Mössbauer splittings were mostly 1.6 to 3 times too large."}, "notes": ["The gradients are for atoms at rest. Vzz is the tensor's principal value of largest size. A coupling is the size of eQVzz/h, for the isotope's tabulated quadrupole moment Q (Stone, IAEA, INDC(NDS)-0833, 2021). A site's number counts its element's sites in the structure's order.", "The gradients are those of the magnetic state, whose order, uneven filling of the orbitals or slight distortion can give a site a gradient or an asymmetry that the structure's symmetry forbids. Where it makes a site's atoms differ, the largest is given. An NQR line leaves out the hyperfine field of that order, which would split it.", "The remaining notes are on the crystal's structure and ground state.", "In our tests on oxides of divalent Mn or Ni, the gap in r²SCAN with a U was mostly too narrow, by up to 1.8 eV.", "r²SCAN+U can choose the wrong magnetic order, or give one to a crystal that really has none."], "caution": "Some of these results are doubtful; see the notes after them.", "values": {"sites": {"Ni1": {"Vzz_1e21_V_per_m2": -0.186, "asymmetry": 0.37, "isotope": "61Ni", "quadrupole_coupling_size_MHz": 0.728, "highest_NQR_line_MHz": 0.372}, "Ni2": {"Vzz_1e21_V_per_m2": -1.82, "asymmetry": 0.26, "isotope": "61Ni", "quadrupole_coupling_size_MHz": 7.12, "highest_NQR_line_MHz": 3.6}, "Ni3": {"Vzz_1e21_V_per_m2": 2.09, "asymmetry": 1.0, "isotope": "61Ni", "quadrupole_coupling_size_MHz": 8.2, "highest_NQR_line_MHz": 4.73}, "Ni4": {"Vzz_1e21_V_per_m2": 0.68, "asymmetry": 0.49, "isotope": "61Ni", "quadrupole_coupling_size_MHz": 2.65, "highest_NQR_line_MHz": 1.38}, "Ni5": {"Vzz_1e21_V_per_m2": 0.82, "asymmetry": 0.48, "isotope": "61Ni", "quadrupole_coupling_size_MHz": 3.19, "highest_NQR_line_MHz": 1.66}, "Ni6": {"Vzz_1e21_V_per_m2": -2.69, "asymmetry": 0.34, "isotope": "61Ni", "quadrupole_coupling_size_MHz": 10.5, "highest_NQR_line_MHz": 5.38}, "Ti1": {"Vzz_1e21_V_per_m2": 2.85, "asymmetry": 0.39, "Vzz_axis": "at 63° to its shortest bond (to O)", "isotope": "49Ti", "quadrupole_coupling_size_MHz": 17.0, "highest_NQR_line_MHz": 3.59}, "Ti2": {"Vzz_1e21_V_per_m2": -2.48, "asymmetry": 0.48, "Vzz_axis": "at 49° to its shortest bond (to O)", "isotope": "49Ti", "quadrupole_coupling_size_MHz": 14.8, "highest_NQR_line_MHz": 3.1}, "Ti3": {"Vzz_1e21_V_per_m2": 3.07, "asymmetry": 0.47, "Vzz_axis": "at 64° to its shortest bond (to O)", "isotope": "49Ti", "quadrupole_coupling_size_MHz": 18.4, "highest_NQR_line_MHz": 3.84}, "Ti4": {"Vzz_1e21_V_per_m2": 3.23, "asymmetry": 0.56, "Vzz_axis": "at 44° to its shortest bond (to O)", "isotope": "49Ti", "quadrupole_coupling_size_MHz": 19.3, "highest_NQR_line_MHz": 4.0}, "Ti5": {"Vzz_1e21_V_per_m2": 3.09, "asymmetry": 0.31, "Vzz_axis": "at 63° to its shortest bond (to O)", "isotope": "49Ti", "quadrupole_coupling_size_MHz": 18.4, "highest_NQR_line_MHz": 3.92}, "Ti6": {"Vzz_1e21_V_per_m2": 3.14, "asymmetry": 0.28, "Vzz_axis": "at 70° to its shortest bond (to O)", "isotope": "49Ti", "quadrupole_coupling_size_MHz": 18.8, "highest_NQR_line_MHz": 3.99}, "O1": {"Vzz_1e21_V_per_m2": -3.05, "asymmetry": 0.76, "isotope": "17O", "quadrupole_coupling_size_MHz": 1.89, "highest_NQR_line_MHz": 0.521}, "O2": {"Vzz_1e21_V_per_m2": -3.12, "asymmetry": 0.76, "isotope": "17O", "quadrupole_coupling_size_MHz": 1.93, "highest_NQR_line_MHz": 0.531}, "O3": {"Vzz_1e21_V_per_m2": -3.0, "asymmetry": 0.35, "isotope": "17O", "quadrupole_coupling_size_MHz": 1.86, "highest_NQR_line_MHz": 0.544}, "O4": {"Vzz_1e21_V_per_m2": -3.37, "asymmetry": 0.58, "isotope": "17O", "quadrupole_coupling_size_MHz": 2.09, "highest_NQR_line_MHz": 0.592}, "O5": {"Vzz_1e21_V_per_m2": 2.69, "asymmetry": 0.94, "isotope": "17O", "quadrupole_coupling_size_MHz": 1.67, "highest_NQR_line_MHz": 0.445}, "O6": {"Vzz_1e21_V_per_m2": -2.67, "asymmetry": 0.83, "isotope": "17O", "quadrupole_coupling_size_MHz": 1.65, "highest_NQR_line_MHz": 0.45}, "O7": {"Vzz_1e21_V_per_m2": -3.39, "asymmetry": 0.48, "isotope": "17O", "quadrupole_coupling_size_MHz": 2.1, "highest_NQR_line_MHz": 0.605}, "O8": {"Vzz_1e21_V_per_m2": -3.1, "asymmetry": 0.7, "isotope": "17O", "quadrupole_coupling_size_MHz": 1.92, "highest_NQR_line_MHz": 0.533}, "O9": {"Vzz_1e21_V_per_m2": -3.16, "asymmetry": 0.66, "isotope": "17O", "quadrupole_coupling_size_MHz": 1.96, "highest_NQR_line_MHz": 0.548}, "O10": {"Vzz_1e21_V_per_m2": -2.85, "asymmetry": 0.74, "isotope": "17O", "quadrupole_coupling_size_MHz": 1.77, "highest_NQR_line_MHz": 0.488}, "O11": {"Vzz_1e21_V_per_m2": -3.24, "asymmetry": 0.61, "isotope": "17O", "quadrupole_coupling_size_MHz": 2.01, "highest_NQR_line_MHz": 0.566}, "O12": {"Vzz_1e21_V_per_m2": -3.22, "asymmetry": 0.67, "isotope": "17O", "quadrupole_coupling_size_MHz": 1.99, "highest_NQR_line_MHz": 0.557}, "O13": {"Vzz_1e21_V_per_m2": -3.22, "asymmetry": 0.59, "isotope": "17O", "quadrupole_coupling_size_MHz": 1.99, "highest_NQR_line_MHz": 0.565}, "O14": {"Vzz_1e21_V_per_m2": -3.04, "asymmetry": 0.61, "isotope": "17O", "quadrupole_coupling_size_MHz": 1.88, "highest_NQR_line_MHz": 0.531}, "O15": {"Vzz_1e21_V_per_m2": -4.14, "asymmetry": 0.35, "isotope": "17O", "quadrupole_coupling_size_MHz": 2.56, "highest_NQR_line_MHz": 0.751}, "O16": {"Vzz_1e21_V_per_m2": -2.73, "asymmetry": 0.87, "isotope": "17O", "quadrupole_coupling_size_MHz": 1.69, "highest_NQR_line_MHz": 0.457}, "O17": {"Vzz_1e21_V_per_m2": -3.42, "asymmetry": 0.55, "isotope": "17O", "quadrupole_coupling_size_MHz": 2.12, "highest_NQR_line_MHz": 0.604}, "O18": {"Vzz_1e21_V_per_m2": -3.02, "asymmetry": 0.59, "isotope": "17O", "quadrupole_coupling_size_MHz": 1.87, "highest_NQR_line_MHz": 0.529}}}, "structure": {"cell": {"a": 5.029, "b": 5.443, "c": 12.514, "alpha": 93.11, "beta": 90.22, "gamma": 117.32}, "sites": [["Ni", "1a", 0, 0, 0], ["Ni", "1a", 0.0042, 0.0003, 0.5001], ["Ni", "1a", 0.3437, 0.674, 0.6665], ["Ni", "1a", 0.6013, 0.2026, 0.0984], ["Ni", "1a", 0.6712, 0.3358, 0.33], ["Ni", "1a", 0.9374, 0.8776, 0.765], ["Ti", "1a", 0.2712, 0.5496, 0.9297], ["Ti", "1a", 0.2888, 0.5493, 0.4393], ["Ti", "1a", 0.3326, 0.6531, 0.1654], ["Ti", "1a", 0.6344, 0.2155, 0.5973], ["Ti", "1a", 0.6564, 0.3224, 0.8331], ["Ti", "1a", 0.9469, 0.8902, 0.2668], ["O", "1a", 0.0111, 0.6952, 0.9], ["O", "1a", 0.0513, 0.3818, 0.0715], ["O", "1a", 0.125, 0.6103, 0.2994], ["O", "1a", 0.1589, 0.9284, 0.1404], ["O", "1a", 0.2265, 0.1659, 0.3579], ["O", "1a", 0.28, 0.8314, 0.5239], ["O", "1a", 0.3618, 0.3728, 0.5619], ["O", "1a", 0.3821, 0.0587, 0.7346], ["O", "1a", 0.4411, 0.271, 0.9592], ["O", "1a", 0.4935, 0.6026, 0.8071], ["O", "1a", 0.5501, 0.8196, 0.0302], ["O", "1a", 0.5973, 0.5128, 0.1959], ["O", "1a", 0.6843, 0.0292, 0.2325], ["O", "1a", 0.6874, 0.7033, 0.3975], ["O", "1a", 0.7742, 0.9524, 0.6333], ["O", "1a", 0.8425, 0.2877, 0.469], ["O", "1a", 0.8912, 0.4944, 0.6949], ["O", "1a", 0.9235, 0.1824, 0.8672]], "relaxed_in": "r²SCAN+U (U = 2.4 eV on Ni and 1.4 eV on Ti)", "starting_structure": "a calculated one from the Alexandria database"}, "ground_state": {"method": "r²SCAN+U", "program": "our DFT code", "energy_above_hull_meV_per_atom": 16, "magnetic_order": "ferrimagnetic", "kind_of_order_is_decided_in_this_method": false}, "notes_on_the_results": {"notes": ["The gradient at Ni1, Ni2, Ni3, Ni4, Ni5 and Ni6 is less sure than the known error says. In our repeats of gradients over 0.3 × 10²¹ V/m² that passed our other checks, our DFT code's and VASP's sizes differed by over a quarter at 17 of 48 sites of Ni and 12 of 44 of Ir, against 4% of all others.", "Where the asymmetry is near 1, Vzz's sign and axis say little.", "The remaining notes are on the crystal's structure and ground state.", "The crystal lies 16 meV per atom above another structure of this formula, a measured one (COD 9007389) in space group R-3.", "The magnetic order is undecided, since the lowest states are too close to rank with confidence. Its opposed Ni moments are equal, as in an antiferromagnet, and it counts as ferrimagnetic only because no symmetry relates their sites."]}, "run_times": {"this_property": ["Our DFT code, r²SCAN+U single point with electric field gradients (30 atoms, 192 k-points, spin-polarised): 4.2 min on 16 vCPUs (AMD EPYC)."]}}